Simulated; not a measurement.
{"formula": "Ni3Pt", "space_group": "Pmmn", "property": "band gap", "method": {"name": "HSE06, without phonons or spin–orbit coupling", "program": "dft", "known_error": "In our tests HSE06 closed several narrow gaps, of up to 0.3 eV, and an optical one of 0.75 eV. A zero can also be false where the real crystal has a lower symmetry."}, "notes": ["The remaining notes are on the crystal's structure and ground state.", "r²SCAN can give a metal moments that are too large, or that the real one lacks, and can choose the wrong order."], "structure": {"origin_choice": 2, "cell": {"a": 4.186, "b": 5.132, "c": 4.428}, "sites": [["Ni", "2a", 0.25, 0.25, 0.1832], ["Ni", "4e", 0.25, 0.0003, 0.6683], ["Pt", "2b", 0.25, 0.75, 0.1645]], "relaxed_in": "r²SCAN", "starting_structure": "a calculated one from the Alexandria database"}, "values": {"band_gap_eV": 0.0}, "ground_state": {"method": "r²SCAN", "program": "dft", "energy_above_hull_meV_per_atom": 39, "band_gap_eV": 0.0, "band_gap_with_spin_orbit_eV": 0.0, "magnetic_order": "ferromagnetic"}, "notes_on_the_results": {"notes": ["Neither spin has a gap at the Fermi level in HSE06.", "The remaining notes are on the crystal's structure and ground state.", "The crystal lies 39 meV per atom above another structure of this formula, one from the Materials Project in space group Pm-3m."]}, "run_times": {"this_property": ["HSE06 single point with band energies (8 atoms, 192 k-points, bands at 8 k-points, spin-polarised): 9.7 min on 16 vCPUs (AMD EPYC).", "HSE06 single point (8 atoms, 192 k-points, spin-polarised): 4.4 min on 16 vCPUs (AMD EPYC).", "Together these used 3.8 vCPU-hours."]}}